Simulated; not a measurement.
{"formula": "LiZr2Te4", "space_group": "C2/m", "property": "relaxed structure and formation energy", "method": {"name": "r²SCAN+rVV10", "program": "dft"}, "notes": ["A learned potential took the relaxation's first steps, and DFT finished it. No distortion of lower symmetry was looked for, except any that an order of spins or orbitals brings, so the crystal may be unstable against one.", "The values with spin–orbit coupling rest on a further run, with no atom moved. All the others leave it out.", "The hull is built from a list of measured and predicted phases of these elements, in the same method. Most of those were relaxed by a learned potential and then loosely by DFT, which in a few left the potential's cell as it was.", "In our tests the cohesive energies of 22 transition metals missed by 0.4 eV per atom on average, and a compound carries its elements' errors in proportion.", "The states at the Fermi level are averaged over about 0.1 eV.", "A label such as Te1 counts that element's sites, in the structure's order.", "The formation energy is relative to bcc Li, ω-Zr (lower in r²SCAN+rVV10 than its usual form) and trigonal Te."], "values": {"formation_energy_eV_per_atom": -1.115, "energy_above_hull_meV_per_atom": 0, "cohesive_energy_eV_per_atom": 4.49, "band_gap_eV": 0.0, "states_at_fermi_level_per_eV_per_atom": 0.38, "unenhanced_sommerfeld_coefficient_mJ_per_K2_per_mol_of_atoms": 0.9, "density_g_per_cm3": 6.01, "volume_Å3_per_atom": 27.63, "magnetic_order": "none", "formation_energy_with_spin_orbit_eV_per_atom": -1.107, "band_gap_with_spin_orbit_eV": 0.0, "states_at_fermi_level_with_spin_orbit_per_eV_per_atom": 0.38, "dimensions_of_bonding": 3, "is_polar": false, "nearest_neighbours_Å": {"Li–Te": 2.89, "Zr–Te": 2.9}, "neighbours": {"Li": "6 Te at 2.89 Å [LiTe₆ octahedron]", "Zr": "6 Te at 2.90 to 2.94 Å [ZrTe₆ octahedron, angles 86 to 96°]", "Te1": "1 Li at 2.89 Å and 3 Zr (2 at 2.90 and 1 at 2.91 Å)", "Te2": "2 Li at 2.89 Å and 3 Zr (1 at 2.93 and 2 at 2.94 Å)"}, "shortest_distances_of_other_pairs_Å": {"Li–Zr": 3.5, "Zr–Zr": 3.89, "Li–Li": 4.0}, "lowest_mixture_of_other_formulas": [{"formula": "LiZr4Te8", "space_group": "C2/m", "share_of_atoms": 0.619, "formation_energy_eV_per_atom": -1.093, "structure_is_from": "Alexandria"}, {"formula": "LiZrTe2", "space_group": "P-3m1", "share_of_atoms": 0.381, "formation_energy_eV_per_atom": -1.12, "structure_is_by_analogy": true}], "energy_above_that_mixture_meV_per_atom": -11}, "structure": {"cell": {"a": 15.565, "b": 3.996, "c": 6.929, "beta": 116.16}, "sites": [["Li", "2a", 0, 0, 0], ["Zr", "4i", 0.2502, 0, 0.259], ["Te", "4i", 0.1204, 0, 0.4584], ["Te", "4i", 0.3756, 0, 0.0448]], "relaxed_in": "r²SCAN+rVV10", "before_relaxation": {"source": "a calculated one from the Alexandria database", "space_group": "C2/m", "cell": {"a": 15.805, "b": 4.002, "c": 6.929, "beta": 115.88}, "sites": [["Li", "2a", 0, 0, 0], ["Zr", "4i", 0.2495, 0, 0.2585], ["Te", "4i", 0.1212, 0, 0.4598], ["Te", "4i", 0.3753, 0, 0.0451]]}}, "notes_on_the_results": {"notes": ["Through its 6 Te, Li shares faces with 2 Zr, edges with 2 Li, and corners with 12 Zr. Through its 6 Te, Zr shares a face with 1 Li, edges with 6 Zr, and corners with 6 Li.", "An estimate puts this formula's other structure higher. It rests on a stored DFT result in the DFT code's r²SCAN, shifted by a fit to the scale of the DFT code's r²SCAN+rVV10. Only the shift depends on a structure that a learned potential relaxed. The nearest is in space group P2/m, and is estimated to lie about 25 meV per atom higher.", "The relaxed crystal is itself among the listed phases, one from Alexandria.", "No lower state came from starting with parallel or opposed spins."], "on_the_method": {"known_error": "On compounds with a large volume per atom in our tests, it missed measured formation enthalpies by 0.06 eV per atom and volumes by 1.7% on average. Its competing phases and elements may have used any of our builds. Put on one zero, their energies agreed within 0.13 meV per atom in nine of ten, but about one magnetic run in fifty ended in another state."}}, "run_times": {"relaxation_and_ground_state": ["The learned potential PET-MAD, first guess at the structure, which DFT may not use (7 atoms): 13 s on 4 vCPUs (Intel Xeon).", "r²SCAN+rVV10 single point, 5 runs (7 atoms): from 12 s (200 k-points, light settings) to 25 s (48 k-points, spin-polarised) on 4 vCPUs (Intel Xeon), summing to 80 s.", "r²SCAN+rVV10 single point, 9 runs: from 4 s (7 atoms, 160 k-points, spin-polarised, light settings) to 14 s (14 atoms, 100 k-points, spin-polarised, light settings) on 16 vCPUs, summing to 99 s.", "r²SCAN+rVV10 relaxation (7 atoms, 192 k-points, 6 steps): 11 s on 16 vCPUs (Intel Xeon).", "r²SCAN+rVV10 single point with band energies (7 atoms, 240 k-points, bands at 296 k-points): 19 s on 16 vCPUs (Intel Xeon).", "r²SCAN+rVV10 single point with density of states (7 atoms, 135 k-points, 1,080-point k-mesh for the density of states): 14 s on 16 vCPUs (Intel Xeon).", "r²SCAN+rVV10+SOC single point with density of states (7 atoms, 135 k-points, 1,080-point k-mesh for the density of states): 16 s on 16 vCPUs (AMD EPYC).", "Together these used 49 vCPU-minutes."]}}